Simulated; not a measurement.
{"formula": "Mg5IrAu", "space_group": "P4/mmm", "property": "Mössbauer parameters", "of": {"nucleus": "197Au"}, "method": {"name": "r²SCAN", "program": "dft", "known_error": "Those of linear gold(I) were 11 to 38% too small, and those of square-planar gold(III) up to 1.9 mm/s off, most of all where the measured one is near zero."}, "notes": ["Spin–orbit coupling is left out, which can move the gradients at and beside Ir and Au. In our tests it moved some heavy elements' by next to nothing, and Bi's in Bi₂Se₃ by over half.", "The line was fitted to shifts from −1.47 to +2.45 mm/s, so one outside that range may be further off."], "values": {"sites": {"Au": {"isomer_shift_mm_per_s": null, "quadrupole_splitting_mm_per_s": 2.15, "Vzz_1e21_V_per_m2": 20.3, "asymmetry": 0, "Vzz_axis": "along c"}}}, "structure": {"cell": {"a": 4.555, "c": 6.444}, "sites": [["Mg", "1a", 0, 0, 0], ["Mg", "4i", 0, 0.5, 0.2819], ["Ir", "1b", 0, 0, 0.5], ["Au", "1c", 0.5, 0.5, 0]], "relaxed_in": "r²SCAN", "starting_structure": "a calculated one from the Alexandria database"}, "ground_state": {"method": "r²SCAN", "program": "dft", "energy_above_hull_meV_per_atom": 51, "magnetic_order": "none"}, "notes_on_the_results": {"notes": ["The parameters are for atoms at rest. Velocities are for the γ ray of 77.3 keV. The splitting has the sign of eQVzz, for the ground level's tabulated quadrupole moment Q of +547 mb (Stone, IAEA, INDC(NDS)-0833, 2021).", "At Au the isomer shift comes out as +5.68 mm/s.", "By Löwdin's projections in the DFT code, Au's d orbitals hold 9.84 electrons, and dxy + dx²−y² − (dxz + dyz)/2 − dz² is −0.02, with z along the axis of Vzz. These counts move charge from anions to cations, so they compare only between sites with like neighbours, and to about 0.03 electron. A positive imbalance makes Vzz more positive, but uneven p orbitals, which aren't counted, often outweigh it.", "The isomer shift is against a source in Pt, from the density at the nucleus by a straight line that is fitted to the measured shifts of 12 sites. It misses those by nearly a fifth of their range, so the shift isn't given as a value."]}, "run_times": {"this_property": ["r²SCAN single point with electric field gradients (7 atoms, 2,916 k-points): 70 s on 4 vCPUs (Intel Xeon).", "r²SCAN single point with electric field gradients on a coarser k-mesh as a check (7 atoms, 1,372 k-points): 39 s on 4 vCPUs (Intel Xeon).", "r²SCAN single point (7 atoms, 640 k-points): 14 s on 4 vCPUs (AMD EPYC).", "Together these used 8.2 vCPU-minutes."]}}